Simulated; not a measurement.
{"formula": "K3Mg2NpS6", "space_group": "C2/m", "property": "magnetic ground state among collinear orders", "method": {"name": "r²SCAN", "program": "dft", "known_error": "On compounds of Ce, Yb and the actinides in our tests, it told rightly whether a magnet has a net moment or is an antiferromagnet in 29 of 41, and gave moments to 30 of 43 that have no magnetic order."}, "notes": ["The moments are spins alone, and a site's is that within a sphere whose radius is about 0.4 of its atom's shortest bond.", "A label such as S1 counts that element's sites, in the structure's order.", "The values with spin–orbit coupling rest on a further run, with no atom moved and the spins started along c. All the others leave it out. A small change in an actinide's spin doesn't show that the coupling matters little.", "A partly filled 5f shell has several states in r²SCAN, and a calculation can end in one that is up to 0.1 eV per atom above the lowest, with another gap and another ranking of the magnetic orders.", "The moments on neptunium are the spins alone, without the orbital moment, which opposes the spin and is usually as large or larger. The real moments on neptunium, and their order, may be quite different, or they may vanish.", "r²SCAN puts the filled 5f levels of neptunium too high and the empty ones too low, so the real gap may be much wider than r²SCAN's."], "caution": "Some of these results are doubtful; see the notes after them.", "values": {"magnetic_order": "antiferromagnetic", "kind_of_order_is_decided_in_this_method": true, "net_moment_μB_per_formula_unit": 0.0, "site_moments_μB": {"Np": [2.39, -2.39], "S1": [0.08, -0.08], "S2": [0.07, -0.07]}, "with_spin_orbit": {"sizes_of_spin_moments_μB": {"Np": 2.19}}, "without_it_on_the_same_k_points": {"sizes_of_spin_moments_μB": {"Np": 2.39}}}, "structure": {"cell": {"a": 6.712, "b": 11.691, "c": 7.617, "beta": 107.14}, "sites": [["K", "2a", 0, 0, 0], ["K", "4g", 0, 0.3305, 0], ["Mg", "4h", 0, 0.1667, 0.5], ["Np", "2d", 0, 0.5, 0.5], ["S", "4i", 0.2361, 0, 0.6958], ["S", "8j", 0.2299, 0.3345, 0.6946]], "relaxed_in": "r²SCAN", "starting_structure": "a calculated one from the Alexandria database"}, "ground_state": {"method": "r²SCAN", "program": "dft", "energy_above_hull_meV_per_atom": 47}, "notes_on_the_results": {"notes": ["By their coarse meshes of k-points, the list's energies can be several meV off.", "Spins are opposed in all of the Np–Np pairs at 6.71 Å and in half at 6.74 Å. The spins form alternating (110) layers, 5.6 Å apart. With its spins parallel, the net moment is 2.00 μB per formula unit, which counts the spin outside the spheres too.", "This is the lowest state found from seven collinear starts. The list's distances and energies, per Np, are from rougher runs with fewer k-points, on the structure relaxed from parallel spins. With the two compared states relaxed and with the full k-points, this state lies 10.6 meV per Np below parallel spins. The list leaves out the state without moments, which lies at +994.", "In its magnetic order, a distortion strains the crystal by up to 0.5%, which is averaged out in the structure that is given."]}}